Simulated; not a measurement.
{"material": "ZrO2 with Sn on 6.25% of the cation sites, as a (001) film at 0% biaxial strain", "series": ["ZrO2 with 2 X on cation sites, in a cell of 32 formula units, as a (001) film at 0% strain: the element X changes", "Fluorite oxides with 2 Sn on cation sites, in a cell of 32 formula units, as a (001) film at 0% strain: the host changes", "ZrO2 with 2 Sn on cation sites, in a cell of 32 formula units, as a (001) film: the strain changes"], "method": "Plane-wave PAW DFT in our DFT code, with static nuclei, in a neutral periodic cell of 32 formula units, Zr30Sn2O64. Structures were searched with the learned potential PET-MAD, which also proposed the steps, and relaxed on r²SCAN+rVV10's forces at the k-point (¼, ¼, ¼). Values in r²SCAN, PBEsol and LDA are each relaxed again in that functional, on its own lattice, and HSE06's are single points on the r²SCAN+rVV10 structures. Energies, gaps and charges are taken on four k-points that include Γ, after a search for lower electronic states, which also tries spin in the main method, and in the others if the gap is narrow. A gap is between the last filled and the first empty level there, a defect's included. The smooth cutoff is centred at 570 eV, or 510 eV in HSE06. The film is a bulk cell with no surfaces, whose plane is held at this strain from the same composition's stress-free polar phase (positive is tensile). It can stretch and shear out of that plane. The polar phase's long axis is a, its polar and spacer layers alternate along b, and its polar axis is c. Space groups are those of the pure oxides. Each phase was tested for a plateau by relaxing its atoms further, towards 0.001 eV/Å, and then its cell if they moved, and any fall of over 0.5 meV per formula unit was kept. The cations are in one fixed quasi-random arrangement. Coordinations are Hoppe's effective ones, with their weighted bond lengths. The search for the tetragonal phase leans against forms in which Hf and Zr lose their eighth bond, and of two searches for a sevenfold phase, one that keeps it whole is preferred to one that half collapses. Each rival phase is clamped to the same plane, in the lowest of the orientations that fit it best. The polar phase has the film's named orientation, and is listed again in its own lowest one, which is the fair match for its rivals. Lattices are in the first one's axes. The orientations that are tried follow the pure phase's shape and symmetry, so with dopants or vacancies an untried one can lie lower. The other methods keep the main one's orientations, which needn't be their lowest, as the functionals differ in how far they favour a denser one. A phase that wasn't found may last in an orientation that fits less well. Two cells' levels are lined up by the mean electrostatic potential at their O atoms. There is no vibrational, surface or interface energy.", "known_errors": ["The checks against measurements give mean differences, for r²SCAN+rVV10 unless another method is named. Our marks were set beforehand. A value's is in brackets, and changes between compositions or stresses have to be within 50% of their size, with 80% going the right way.", "The polar phase's lattice constants, against measured ones of HfO2 with Ce, Y or Zr and of ZrO2: 0.6% off on 16 values (mark 1%). This met our marks.", "The HSE06 gap, against a film of Hf0.5Zr0.5O2: 6% too high on 1 value (mark 10%). This met our marks.", "The tetragonal phase's energy over the monoclinic's at 0 K, against the heats of that change in hot HfO2 and ZrO2: 28% too high on 2 values (mark 30%); the change is 98% off. This missed our marks.", "Whether the dopants with which one lab found a high remanent polarisation (Y, La, Sr, Ba, Nd, Sm and Er) favour polar over monoclinic HfO2, at 6.25%, more than those with a low one (Al, Ga, In, Mg, Co and Ni): 42 of 42 pairs go the right way. This met our marks. The order within either group wasn't tested.", "Which way HfO2's phases move with more Y, Sr, Ba, Mg or Ce, against experiment: 5 of 6 go the right way. This met our marks. The wrong one is Mg's.", "Other dopants weren't checked, nor the effects of vacancies or strain.", "VASP's r²SCAN+rVV10 differs by 6% on 23 energies (of 36 meV per formula unit on average).", "In undoped crystals, on 33 energies (of 47 meV per formula unit on average), the differences from the RPA are 6% for r²SCAN+rVV10, 33% for r²SCAN, 13% for PBEsol, 35% for LDA and 50% for HSE06.", "A doped cell's stress-free phases are searched twice, the second time harder. So a lower form may remain.", "Another quasi-random arrangement of the dopants changed 84 energies between phases by 24% on average, and 28 meV per formula unit at most."], "energy_over_the_polar_phase_meV_per_formula_unit": {"monoclinic (P2₁/c)": {"r²SCAN+rVV10": -24.8, "r²SCAN": -36.4, "PBEsol": -41.3, "LDA": -30.2, "HSE06": -46.3, "methods_agree_on_the_sign": "yes"}, "antipolar orthorhombic (Pbca)": {"r²SCAN+rVV10": -11.3, "r²SCAN": -5.2, "PBEsol": -8.8, "LDA": -12.1, "HSE06": -2.2, "methods_agree_on_the_sign": "yes"}, "tetragonal (P4₂/nmc)": {"r²SCAN+rVV10": 28.5, "r²SCAN": 29.9, "PBEsol": 28.3, "LDA": 19.3, "HSE06": 30.1, "methods_agree_on_the_sign": "yes"}, "best-oriented polar": {"r²SCAN+rVV10": 0.0, "r²SCAN": 0.0, "PBEsol": 0.0, "LDA": 0.0, "HSE06": 0.0, "methods_agree_on_the_sign": "too close to tell"}}, "lowest_of_these": {"r²SCAN+rVV10": "monoclinic", "r²SCAN": "monoclinic", "PBEsol": "monoclinic", "LDA": "monoclinic", "HSE06": "monoclinic"}, "changes": {"from": "ZrO2 with Sn on 6.25% of the cation sites, stress-free", "the monoclinic (P2₁/c) phase's energy over that of the polar phase in the film's named orientation, in meV per formula unit": {"r²SCAN+rVV10": 5.1, "r²SCAN": 9.4, "PBEsol": 6.2, "LDA": 4.4, "HSE06": 11.4, "methods_agree_on_the_sign": "yes"}, "the antipolar orthorhombic (Pbca) phase's energy over that of the polar phase in the film's named orientation, in meV per formula unit": {"r²SCAN+rVV10": 1.2, "r²SCAN": 2.3, "PBEsol": 1.1, "LDA": 0.5, "HSE06": 2.0, "methods_agree_on_the_sign": "too close to tell"}, "the tetragonal (P4₂/nmc) phase's energy over that of the polar phase in the film's named orientation, in meV per formula unit": {"r²SCAN+rVV10": 3.3, "r²SCAN": 2.3, "PBEsol": 4.7, "LDA": 9.8, "HSE06": 2.0, "methods_agree_on_the_sign": "too close to tell"}, "the polar phase's gap, in eV": {"r²SCAN+rVV10": 0.0, "r²SCAN": 0.01, "PBEsol": 0.01, "LDA": 0.01, "HSE06": 0.01, "methods_agree_on_the_sign": "too close to tell"}, "the polar phase's last filled and first empty levels, in eV": {"HSE06": [0.0, 0.01]}}, "phases": {"polar orthorhombic (Pca2₁)": {"search": "PET-MAD relaxed 17 starts, of which 17 kept this phase, and r²SCAN+rVV10 refined 1.", "r²SCAN+rVV10": {"a_b_c_A": [5.275, 5.057, 5.084], "angles_deg": [90.3, 90.0, 90.0], "volume_per_cation_site_A3": 33.9, "by_element": {"Sn": {"coordination": 6.4, "bond_A": 2.112, "bader_charge_e": 2.6}, "Zr": {"coordination": 6.7, "bond_A": 2.146, "bader_charge_e": 2.69}, "O": {"coordination": 3.4, "bond_A": 2.143, "bader_charge_e": -1.34}}, "mean_anion_shifts_from_fluorite_A": {"tetragonal_along_a": 0.362, "polar_along_c": 0.278, "antipolar_along_c": 0.28}, "mean_stress_in_the_plane_GPa": 0.0, "rms_shift_from_the_pure_phase_A": 0.04}, "r²SCAN": {"a_b_c_A": [5.297, 5.068, 5.1], "angles_deg": [90.3, 90.0, 90.0]}, "PBEsol": {"a_b_c_A": [5.263, 5.048, 5.074], "angles_deg": [90.3, 90.0, 90.0]}, "LDA": {"a_b_c_A": [5.217, 5.014, 5.032], "angles_deg": [90.3, 90.0, 90.0]}, "gap_eV": {"r²SCAN+rVV10": 4.2, "r²SCAN": 4.21, "PBEsol": 3.56, "LDA": 3.61, "HSE06": 5.3}}, "monoclinic (P2₁/c)": {"search": "PET-MAD relaxed 20 starts, of which 20 kept this phase, and r²SCAN+rVV10 refined 2.", "r²SCAN+rVV10": {"a_b_c_A": [5.275, 5.057, 5.272], "angles_deg": [98.4, 90.0, 90.0], "volume_per_cation_site_A3": 34.78, "by_element": {"Sn": {"coordination": 6.6, "bond_A": 2.118, "bader_charge_e": 2.6}, "Zr": {"coordination": 6.7, "bond_A": 2.142, "bader_charge_e": 2.68}, "O": {"coordination": 3.4, "bond_A": 2.14, "bader_charge_e": -1.34}}, "mean_stress_in_the_plane_GPa": -0.3}, "r²SCAN": {"a_b_c_A": [5.297, 5.068, 5.302], "angles_deg": [98.6, 90.0, 90.0]}, "PBEsol": {"a_b_c_A": [5.263, 5.048, 5.282], "angles_deg": [98.8, 90.0, 90.0]}, "LDA": {"a_b_c_A": [5.217, 5.014, 5.233], "angles_deg": [98.7, 90.0, 90.0]}, "gap_eV": {"r²SCAN+rVV10": 4.08, "r²SCAN": 4.03, "PBEsol": 3.44, "LDA": 3.49, "HSE06": 5.14}, "last_filled_and_first_empty_levels'_shifts_from_the_polar_phase_eV": {"HSE06": [-0.07, -0.24]}}, "antipolar orthorhombic (Pbca)": {"search": "PET-MAD relaxed 18 starts, of which 18 kept this phase, and r²SCAN+rVV10 refined 2.", "r²SCAN+rVV10": {"a_b_c_A": [5.275, 5.057, 5.03], "volume_per_cation_site_A3": 33.55, "by_element": {"Sn": {"coordination": 6.9, "bond_A": 2.131, "bader_charge_e": 2.6}, "Zr": {"coordination": 6.8, "bond_A": 2.15, "bader_charge_e": 2.69}, "O": {"coordination": 3.5, "bond_A": 2.146, "bader_charge_e": -1.34}}, "mean_stress_in_the_plane_GPa": -0.2}, "r²SCAN": {"a_b_c_A": [5.297, 5.068, 5.039]}, "PBEsol": {"a_b_c_A": [5.263, 5.048, 5.023]}, "LDA": {"a_b_c_A": [5.217, 5.014, 4.988]}, "gap_eV": {"r²SCAN+rVV10": 4.2, "r²SCAN": 4.17, "PBEsol": 3.59, "LDA": 3.65, "HSE06": 5.29}, "last_filled_and_first_empty_levels'_shifts_from_the_polar_phase_eV": {"HSE06": [-0.13, -0.13]}}, "tetragonal (P4₂/nmc)": {"search": "PET-MAD relaxed 25 starts, of which 25 kept this phase, and r²SCAN+rVV10 refined 2.", "r²SCAN+rVV10": {"a_b_c_A": [5.275, 5.057, 5.084], "angles_deg": [90.7, 90.0, 90.0], "volume_per_cation_site_A3": 33.9, "by_element": {"Sn": {"coordination": 5.4, "bond_A": 2.056, "bader_charge_e": 2.58}, "Zr": {"coordination": 6.4, "bond_A": 2.144, "bader_charge_e": 2.69}, "O": {"coordination": 3.1, "bond_A": 2.138, "bader_charge_e": -1.34}}, "mean_stress_in_the_plane_GPa": 0.5, "rms_shift_from_the_pure_phase_A": 0.1, "share_of_Hf_and_Zr_with_eight_bonds_of_those_that_vacancies_allow": 1}, "r²SCAN": {"a_b_c_A": [5.297, 5.068, 5.098], "angles_deg": [90.8, 90.0, 90.0]}, "PBEsol": {"a_b_c_A": [5.263, 5.048, 5.071], "angles_deg": [90.7, 90.0, 90.0]}, "LDA": {"a_b_c_A": [5.217, 5.014, 5.027], "angles_deg": [90.5, 90.0, 90.0]}, "gap_eV": {"r²SCAN+rVV10": 4.61, "r²SCAN": 4.62, "PBEsol": 3.95, "LDA": 3.95, "HSE06": 5.69}, "last_filled_and_first_empty_levels'_shifts_from_the_polar_phase_eV": {"HSE06": [-0.14, 0.26]}}, "best-oriented polar": {"search": "PET-MAD relaxed 18 starts, of which 18 kept this phase, and r²SCAN+rVV10 refined 2.", "r²SCAN+rVV10": {"a_b_c_A": [5.275, 5.057, 5.084], "angles_deg": [90.3, 90.0, 90.0], "volume_per_cation_site_A3": 33.9, "by_element": {"Sn": {"coordination": 6.4, "bond_A": 2.112, "bader_charge_e": 2.6}, "Zr": {"coordination": 6.7, "bond_A": 2.146, "bader_charge_e": 2.69}, "O": {"coordination": 3.4, "bond_A": 2.143, "bader_charge_e": -1.34}}, "mean_stress_in_the_plane_GPa": 0.0}, "r²SCAN": {"a_b_c_A": [5.297, 5.068, 5.1], "angles_deg": [90.3, 90.0, 90.0]}, "PBEsol": {"a_b_c_A": [5.263, 5.048, 5.074], "angles_deg": [90.3, 90.0, 90.0]}, "LDA": {"a_b_c_A": [5.217, 5.014, 5.032], "angles_deg": [90.3, 90.0, 90.0]}, "gap_eV": {"r²SCAN+rVV10": 4.2, "r²SCAN": 4.21, "PBEsol": 3.56, "LDA": 3.61, "HSE06": 5.3}, "last_filled_and_first_empty_levels'_shifts_from_the_polar_phase_eV": {"HSE06": [0.0, 0.0]}}, "non-polar orthorhombic (Pbcn)": {"not_found": "It wasn't found without stress, so it wasn't tried as a film."}}, "r²SCAN+rVV10_structure_of_the_polar_phase": {"cell_A": [[10.551, 0.0, 0.0], [0.0, 10.113, 0.0], [0.0, -0.05, 10.168]], "fractional_positions": {"Sn": "0.0204 0.0060 0.0054; 0.2303 0.5055 0.2560", "Zr": "0.0156 0.0085 0.4990; 0.9855 0.2405 0.2493; 0.9835 0.2407 0.7501; 0.0164 0.5091 0.9992; 0.0129 0.5075 0.5019; 0.9845 0.7405 0.2509; 0.9849 0.7438 0.7504; 0.2370 0.0083 0.2505; 0.2336 0.0083 0.7506; 0.2650 0.2442 0.0005; 0.2658 0.2403 0.5008; 0.2338 0.5089 0.7482; 0.2665 0.7401 0.0001; 0.2646 0.7413 0.4993; 0.5141 0.0095 0.9995; 0.5155 0.0076 0.4995; 0.4861 0.2436 0.2508; 0.4842 0.2422 0.7497; 0.5154 0.5098 0.9988; 0.5155 0.5077 0.4989; 0.4858 0.7410 0.2483; 0.4842 0.7418 0.7485; 0.7346 0.0081 0.2479; 0.7344 0.0092 0.7498; 0.7648 0.2421 0.9981; 0.7652 0.2408 0.4988; 0.7354 0.5078 0.2489; 0.7348 0.5094 0.7500; 0.7653 0.7441 0.0003; 0.7646 0.7418 0.5000", "O": "0.1351 0.1417 0.1256; 0.1165 0.1440 0.3758; 0.1344 0.1443 0.6267; 0.1114 0.1414 0.8776; 0.0680 0.4086 0.1803; 0.1835 0.4086 0.4329; 0.0654 0.4101 0.6804; 0.1832 0.4093 0.9278; 0.1386 0.6406 0.1275; 0.1151 0.6413 0.3761; 0.1333 0.6449 0.6258; 0.1155 0.6447 0.8763; 0.0672 0.9075 0.1814; 0.1838 0.9093 0.4295; 0.0661 0.9104 0.6788; 0.1829 0.9094 0.9311; 0.3850 0.1100 0.1263; 0.3667 0.1047 0.3762; 0.3842 0.1053 0.6260; 0.3632 0.1082 0.8760; 0.3171 0.3437 0.1818; 0.4340 0.3385 0.4316; 0.3163 0.3403 0.6804; 0.4334 0.3411 0.9302; 0.3887 0.6100 0.1219; 0.3633 0.6034 0.3702; 0.3837 0.6062 0.6224; 0.3654 0.6061 0.8730; 0.3182 0.8421 0.1793; 0.4334 0.8373 0.4307; 0.3153 0.8399 0.6801; 0.4321 0.8419 0.9280; 0.6357 0.1441 0.1250; 0.6160 0.1431 0.3749; 0.6342 0.1439 0.6249; 0.6128 0.1440 0.8752; 0.5680 0.4097 0.1791; 0.6832 0.4085 0.4286; 0.5662 0.4104 0.6797; 0.6841 0.4106 0.9287; 0.6369 0.6436 0.1252; 0.6150 0.6427 0.3749; 0.6342 0.6435 0.6248; 0.6152 0.6454 0.8750; 0.5665 0.9099 0.1786; 0.6834 0.9092 0.4287; 0.5659 0.9093 0.6788; 0.6823 0.9108 0.9302; 0.8871 0.1033 0.1200; 0.8662 0.1054 0.3725; 0.8842 0.1061 0.6230; 0.8610 0.1110 0.8716; 0.8181 0.3380 0.1802; 0.9335 0.3394 0.4296; 0.8164 0.3414 0.6783; 0.9331 0.3426 0.9296; 0.8860 0.6057 0.1257; 0.8649 0.6054 0.3763; 0.8839 0.6072 0.6264; 0.8659 0.6100 0.8759; 0.8166 0.8389 0.1818; 0.9340 0.8391 0.4310; 0.8162 0.8408 0.6800; 0.9326 0.8452 0.9309"}}, "run_times": ["one phase's search with PET-MAD, and its r²SCAN+rVV10 relaxations in our DFT code, 10 runs (96 atoms): 123 to 471 s each on 8 vCPUs (AMD EPYC, Intel Xeon).", "tighter r²SCAN+rVV10 relaxations of the phases in our DFT code, 6 runs (96 atoms): 55 to 88 s each on 8 vCPUs (AMD EPYC, AMD EPYC 9755).", "one phase's r²SCAN+rVV10 relaxations in our DFT code as a clamped film, with starts and steps from PET-MAD, 5 runs (96 atoms): 128 to 969 s each on 8 vCPUs (AMD EPYC, AMD EPYC 9755, Intel Xeon).", "r²SCAN+rVV10 single points in our DFT code, with a search for lower electronic states and Bader charges (96 atoms): 1,605 s on 8 vCPUs (AMD EPYC 9755).", "the phases, bands and saddle relaxed again in r²SCAN, in our DFT code, with steps from PET-MAD (96 atoms): 1,727 s on 8 vCPUs (AMD EPYC 9755).", "tighter r²SCAN relaxations of the phases in our DFT code (96 atoms): 232 s on 8 vCPUs (AMD EPYC 9755).", "r²SCAN single points in our DFT code, with a search for lower electronic states (96 atoms): 725 s on 8 vCPUs (AMD EPYC 9755).", "the phases, bands and saddle relaxed again in PBEsol, in our DFT code, with steps from PET-MAD (96 atoms): 1,531 s on 8 vCPUs (AMD EPYC 9755).", "tighter PBEsol relaxations of the phases in our DFT code (96 atoms): 172 s on 8 vCPUs (AMD EPYC 9755).", "PBEsol single points in our DFT code, with a search for lower electronic states (96 atoms): 165 s on 8 vCPUs (AMD EPYC 9755).", "the phases, bands and saddle relaxed again in LDA, in our DFT code, with steps from PET-MAD (96 atoms): 1,390 s on 8 vCPUs (AMD EPYC 9755).", "tighter LDA relaxations of the phases in our DFT code (96 atoms): 153 s on 8 vCPUs (AMD EPYC 9755).", "LDA single points in our DFT code, with a search for lower electronic states (96 atoms): 229 s on 8 vCPUs (AMD EPYC 9755).", "HSE06 single points in our DFT code, with a search for lower electronic states (96 atoms): 59 s on one H100."]}